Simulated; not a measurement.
{"formula": "CaCm2S4", "space_group": "I-42d", "property": "magnetocrystalline anisotropy and orbital moments", "method": {"name": "r²SCAN with spin–orbit coupling, in the projected form, self-consistently, without the spins' canting", "program": "dft", "known_error": "On insulators with first-row d³ or high-spin d⁵ ions in our tests, it missed the measured anisotropy by up to 0.35 meV per magnetic atom. On eight of those in the DFT code, second variation missed by up to 0.13 meV, which was half of that crystal's measured value, and gave the wrong sign for one with a tiny anisotropy. r²SCAN has no unique form for spins that can tilt. On 60 random magnets with small cells, in the DFT code but with older PAW data and coarser k-meshes, the spin–orbit part in its multicollinear form, which we trust less, differed from the projected form's by a median of 21%, and had the other sign for 6."}, "notes": ["In the calculated order, spins are opposed in all of the Cm–Cm pairs at 3.99 Å and in none at 4.73 Å. The real crystal's pattern can be another.", "The anisotropy is for 0 K, and includes the dipolar energy.", "The remaining notes are on the crystal's structure and ground state.", "Nearly all the compounds of Cm from which the hull is built are copies of like elements' compounds, so a missing competing phase is likelier than usual.", "The gap in r²SCAN is typically 20 to 30% too narrow, by our tests.", "r²SCAN can choose the wrong magnetic order, or give one to a crystal that really has none."], "structure": {"cell": {"a": 8.488, "c": 8.522}, "sites": [["Ca", "4a", 0, 0, 0], ["Cm", "8d", 0.3706, 0.25, 0.125], ["S", "16e", 0.0718, 0.1798, 0.3078]], "relaxed_in": "r²SCAN", "starting_structure": "a guess, made by putting other elements into another crystal's structure, with its cell estimated from like compounds, by learned potentials and a fit to DFT's volumes"}, "values": {"anisotropy_constant_MJ_per_m3": -2.84, "anisotropy_energy_meV_per_magnetic_atom": -1.4, "easy_plane_at_right_angles_to": "c", "direction_is_clear_of_the_known_error": true}, "ground_state": {"method": "r²SCAN", "program": "dft", "energy_above_hull_meV_per_atom": 18, "magnetic_order": "antiferromagnetic"}, "notes_on_the_results": {"notes": ["The anisotropy is from self-consistent runs with spin–orbit coupling, which is too strong in a 5f shell for second variation. In r²SCAN, without the coupling, the spin moments within atomic spheres are Cm ±6.71 μB. Without spin–orbit coupling, and on a rough k-mesh, the gap is about 2.2 eV. With the coupling, the narrowest in the self-consistent runs is 2.04 eV.", "The spins lie in the plane at right angles to c. Along c they cost 1.36 meV per magnetic atom more, so K = −2.84 MJ/m³, to within about 0.01 from the k-points.", "The half-filled 5f shell's orbital moment isn't found here, so no magnetisation, anisotropy field or hardness is given. None of our tests had such a shell.", "The dipolar part is summed over the spin density of the run without spin–orbit coupling. It leaves out each atom's field on itself, taking an atom to be all the points that lie nearest to it.", "In its projected form, r²SCAN sees the spin density only along the direction that is being tested, so a tilt of the spins away from that direction has no exchange field. Symmetry lets the spins cant when they lie along some of these directions. The projected form leaves out the energy of that canting, which can exceed the whole anisotropy, and reverse its sign.", "The finest k-mesh has 125 points, with a smearing of 0.05 eV. The directions are compared by their free energies at that smearing. The PAW data and the cutoff, of 528 eV, are the defaults of the DFT code."]}, "run_times": {"this_property": ["r²SCAN single point (14 atoms, 3×3×3 k-mesh, spin-polarised): 15 s on 8 vCPUs (Intel Xeon).", "NumPy and SciPy, dipolar sum over the spin density: 9 s on 8 vCPUs (Intel Xeon).", "r²SCAN single point with force-theorem magnetic anisotropy, continued from the converged state (14 atoms, 3×3×3 k-mesh, spin-polarised): 51 s on 8 vCPUs (Intel Xeon).", "r²SCAN+SOC single point, 6 runs (14 atoms, non-collinear): from 29 s (3×3×3 k-mesh) to 2.8 min (5×5×5 k-mesh) on 8 vCPUs (Intel Xeon), summing to 8.3 min.", "Together these used 76 vCPU-minutes."]}}